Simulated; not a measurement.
{"formula": "Cr2FeZnN", "space_group": "P4/mmm", "property": "electric field gradients and quadrupole couplings", "method": {"name": "r²SCAN", "program": "dft", "known_error": "In our tests on 74 crystals, none a known magnet or with a U, 83 quadrupole couplings lay typically 10% from the measured ones, but small ones can be far off, and in four salts with nearly degenerate d orbitals Fe's Mössbauer splittings were mostly 1.6 to 3 times too large."}, "notes": ["The gradients are for atoms at rest. Vzz is the tensor's principal value of largest size. A coupling is the size of eQVzz/h, for the isotope's tabulated quadrupole moment Q (Stone, IAEA, INDC(NDS)-0833, 2021).", "The gradients are those of the magnetic state, whose order, uneven filling of the orbitals or slight distortion can give a site a gradient or an asymmetry that the structure's symmetry forbids. Where it makes a site's atoms differ, the largest is given. An NQR line leaves out the hyperfine field of that order, which would split it.", "The remaining notes are on the crystal's structure and ground state.", "r²SCAN can give a metal moments that are too large, or that the real one lacks, and can choose the wrong order.", "r²SCAN puts the magnetic metals Cr, Fe and Co too low in energy beside many of their compounds, so this crystal's energy above the hull may be too high."], "caution": "Some of these results are doubtful; see the notes after them.", "values": {"sites": {"Cr": {"Vzz_1e21_V_per_m2": -6.11, "asymmetry": 0.69, "isotope": "53Cr", "quadrupole_coupling_size_MHz": 22.2, "highest_NQR_line_MHz": 11.9}, "Fe": {"Vzz_1e21_V_per_m2": -3.76, "asymmetry": 0.0}, "Zn": {"Vzz_1e21_V_per_m2": -1.11, "asymmetry": 0.0, "isotope": "67Zn", "quadrupole_coupling_size_MHz": 3.26, "highest_NQR_line_MHz": 0.978}, "N": {"Vzz_1e21_V_per_m2": 1.31, "asymmetry": 0.0, "Vzz_axis": "along c (towards a neighbouring Fe)", "isotope": "14N", "quadrupole_coupling_size_MHz": 0.648, "highest_NQR_line_MHz": 0.486}}}, "structure": {"cell": {"a": 3.977, "c": 3.744}, "sites": [["Cr", "2e", 0, 0.5, 0.5], ["Fe", "1a", 0, 0, 0], ["Zn", "1c", 0.5, 0.5, 0], ["N", "1b", 0, 0, 0.5]], "relaxed_in": "r²SCAN", "starting_structure": "a calculated one from the Alexandria database"}, "ground_state": {"method": "r²SCAN", "program": "dft", "energy_above_hull_meV_per_atom": 186, "magnetic_order": "antiferromagnetic"}, "notes_on_the_results": {"notes": ["By Löwdin's projections, N's p orbital along the axis of Vzz holds 1.42 electrons, and the two across it 1.47 each on average. These counts move charge from anions to cations, so they compare only between sites with like neighbours, and to about 0.03 electron. In our tests an imbalance of under 0.2 electron followed the gradient poorly.", "At Cr, Fe and Zn, a coarser mesh of k-points may change the gradient by up to a quarter, or by 0.04 × 10²¹ V/m² where it is small.", "The remaining notes are on the crystal's structure and ground state.", "In its magnetic order, a distortion shifts atoms by up to 0.07 Å, which is averaged out in the structure that is given."]}, "run_times": {"this_property": ["r²SCAN single point with electric field gradients, 2 runs (10 atoms, spin-polarised): 61 s (3,388 k-points) and 62 s (1,536 k-points) on 16 vCPUs.", "r²SCAN single point (10 atoms, 784 k-points, spin-polarised): 1.7 min on 4 vCPUs (Intel Xeon).", "Together these used 40 vCPU-minutes."]}}